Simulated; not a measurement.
{"material": "amorphous SiO₂/largely crystalline HfO₂ with an oxide layer of 75% Ho and 25% U", "family": "dipole layers between amorphous silica and largely crystalline hafnia", "design": {"dopant": "U", "codopant": "Ho", "share": 75}, "added_cations_1e14_per_cm2": {"Ho": 5.44, "U": 1.81}, "method": "Learned potentials made this structure. NEP89 quenched the two films, and PET-MAD relaxed them, and then, with every mass set to 25 u, melted the middle of the stack at 5000 K, held it at 3200 K for 4.5 ps, cooled it to 1400 K in 9 ps and then to 100 K, and relaxed it. r²SCAN in our DFT code at 500 eV (PAW, Γ point, dipole correction) then relaxed it for up to 12 steps, towards 0.12 eV/Å. Atoms tagged 0 stayed where the potentials put them, and those tagged 2 moved as one body. The undoped stacks' and crystalline oxides' values were calculated beforehand in our DFT code, with the same PAW files. A threshold shift is the vacuum step of a blank, which is the same stack with a layer of HfO₂, less this stack's. The learned potential is poor for open 4f shells, so it melted Y in place of Ho, and only the DFT relaxation tells the two apart. There Ho is trivalent, with its 4f electrons held in the core, so their levels are left out of the gap.", "check_against_measurements": "This method missed its check: for six elements, differences between mean shifts were 0.32 V off, where 0.25 was allowed and predicting no change gives 0.44. That supports a large change's direction, and not its size. The other quantities are unchecked. No measured shift was compared for Ho. No measured shift was compared for U.", "limits": "There is no silicon channel, gate metal or fixed charge, and the layer was put at the interface by hand. The potentials have no explicit long-range electrostatics. PET-MAD's energies favour large dipoles more than r²SCAN's do, so it probably exaggerates differences between layers. The slab's free faces can set its gap. The melt's height is fixed by an assumed volume for each oxide, which the added thickness mostly repeats.", "note": "This is one small glass. Its step scatters from glass to glass by 0.6 to 1.2 V, depending on the layer, so only the mean of many is a prediction. A state's shares are as our DFT code divides it among the atoms, and another division would give other shares.", "caution": "Some of these results are doubtful; see the notes after them.", "zero_of_the_shifts": "The blank only adds HfO₂ to HfO₂, which should shift nothing, yet its vacuum step lies 0.26 ± 0.05 V from that of the stack with no layer, for an unknown cause. So the zero of these shifts is unsure by about that much, and those from the blank were mostly more negative than the measured ones. This layer's mean shift is negative from the blank and positive from the stack with no layer, so the calculation doesn't show which way it moves a threshold.", "threshold_shift_of_all_cells_V": {"mean": -0.225, "standard_error": 0.073, "cells": 126, "mean_from_the_stack_with_no_layer": 0.042}, "r2SCAN": {"vacuum_step_hafnia_less_silica_eV": -1.038, "slab_gap_eV": 1.876, "highest_filled_state_shares": {"O": 0.94, "Si": 0.02, "Hf": 0.01, "U": 0.0, "Ho": 0.02}, "lowest_empty_state_shares": {"O": 0.1, "Si": 0.0, "Hf": 0.0, "U": 0.9, "Ho": 0.0}, "threshold_shift_V": -0.652, "largest_force_left_eV_per_angstrom": 0.103, "dopants": {"Ho": {"effective_coordination_number": 5.59, "oxygen_bond_angstrom": 2.254, "share_of_its_oxygens_on_Si": 0.5, "share_of_its_oxygens_on_Hf": 0.27}, "U": {"effective_coordination_number": 3.9, "oxygen_bond_angstrom": 1.975, "share_of_its_oxygens_on_Si": 0.11, "share_of_its_oxygens_on_Hf": 0.22}}, "Si_O_Si_bridges": 43, "oxygens_on_one_Si": 11, "O_O_bonds": 0}, "structure_from_the_learned_potentials": {"cell_angstrom": [10.5, 10.5, 29.0], "elements": "O O O O O O O O O Si O O Si Si O Si Si Si O O O O O O O Si O O O O O Si O O O O O O O O O O Si Si Si O Si O O O Si O O O Si Si O O Si Si Si O Si O Si Si O O Si O Si Si O Hf O O O O O O O Hf Hf O O O Hf Hf O Hf O O O Hf Hf O Hf O O O Hf O O O O O O Hf O O O O Hf O O Hf O Hf Hf O O O O Hf O Hf O O O O O Hf O Hf Hf O Hf Hf O Hf O Hf O O O O U O U O Ho Ho O Ho O O O Ho O O O O O Ho Ho O O", "tags": "10010001001010111010110111011000110111100011001000000010111011111011000022212112122111212112221111111212121121222111112212211211122222122122212211111111111111111111111", "positions_angstrom": [[2.757, 1.713, 10.467], [7.977, 2.748, 6.714], [0.426, 9.484, 7.297], [1.176, 8.107, 11.055], [2.584, 2.646, 5.587], [4.185, 0.449, 6.048], [9.515, 9.741, 5.11], [1.689, 5.822, 9.764], [2.039, 4.202, 7.613], [7.746, 1.691, 7.91], [4.199, 0.384, 15.221], [6.371, 1.012, 7.453], [2.241, 0.704, 9.279], [0.568, 9.525, 5.67], [5.026, 3.386, 10.039], [5.265, 4.92, 9.496], [1.412, 6.522, 11.197], [9.56, 9.828, 8.084], [5.394, 0.696, 9.976], [1.297, 8.131, 5.173], [8.715, 5.856, 10.004], [3.176, 9.918, 9.311], [8.597, 4.931, 5.473], [8.886, 7.58, 11.981], [7.452, 2.223, 9.393], [2.897, 1.215, 12.052], [0.085, 3.268, 6.085], [8.002, 4.96, 12.321], [5.831, 7.638, 12.728], [8.351, 9.051, 7.329], [9.152, 0.88, 7.914], [5.559, 10.349, 6.706], [2.408, 2.433, 12.996], [0.09, 5.67, 11.843], [2.138, 6.81, 7.348], [0.831, 0.117, 9.83], [9.326, 9.16, 9.567], [10.319, 3.404, 14.456], [9.767, 4.112, 18.221], [9.245, 4.48, 8.057], [2.243, 1.184, 7.739], [7.773, 6.522, 7.424], [8.98, 6.03, 11.568], [5.904, 7.552, 11.088], [9.147, 3.828, 6.548], [1.614, 5.299, 5.29], [10.196, 2.127, 15.427], [8.038, 7.598, 5.087], [1.598, 0.23, 5.337], [6.657, 4.666, 8.684], [1.607, 3.85, 6.095], [4.051, 5.562, 8.607], [10.165, 6.702, 6.453], [6.602, 9.758, 5.566], [6.079, 2.139, 10.264], [1.216, 6.734, 6.013], [7.446, 10.006, 11.583], [5.457, 5.97, 10.759], [4.759, 9.764, 9.451], [2.69, 1.112, 6.17], [7.024, 3.732, 12.813], [7.211, 7.919, 10.253], [8.449, 8.892, 10.965], [4.78, 8.583, 10.548], [0.812, 9.702, 11.223], [8.066, 5.465, 8.604], [6.788, 2.478, 11.727], [4.367, 0.885, 12.667], [8.619, 6.443, 6.051], [5.19, 9.317, 7.938], [2.451, 5.576, 8.361], [8.099, 9.102, 5.717], [5.546, 3.952, 22.096], [4.076, 7.453, 23.483], [2.78, 2.206, 23.858], [4.194, 5.732, 20.053], [5.222, 9.202, 23.908], [6.912, 5.709, 20.212], [9.47, 2.095, 19.717], [8.075, 3.954, 21.906], [8.927, 2.26, 16.508], [6.662, 5.702, 22.386], [1.412, 2.205, 22.383], [1.685, 2.268, 20.18], [1.676, 5.732, 20.28], [9.672, 7.388, 18.196], [1.413, 9.204, 22.381], [0.421, 5.737, 18.702], [10.474, 2.202, 23.91], [3.043, 0.476, 19.755], [7.046, 7.437, 18.276], [2.781, 9.207, 23.855], [2.779, 5.708, 23.857], [4.076, 0.452, 23.486], [8.369, 3.891, 19.759], [7.05, 4.004, 18.234], [3.108, 3.959, 19.783], [9.692, 0.783, 14.642], [4.453, 0.438, 18.184], [8.863, 8.662, 15.693], [5.588, 9.228, 18.496], [2.826, 7.454, 21.898], [1.681, 9.152, 20.285], [5.221, 5.702, 23.908], [1.528, 0.389, 18.426], [8.03, 5.705, 23.862], [6.942, 2.2, 20.158], [5.603, 2.219, 18.389], [0.296, 3.955, 22.096], [6.893, 9.211, 20.156], [0.297, 7.455, 22.095], [10.474, 9.204, 23.908], [9.327, 7.454, 23.488], [6.261, 8.957, 16.263], [3.895, 8.162, 14.423], [5.625, 5.712, 18.574], [9.465, 5.704, 20.136], [0.395, 9.143, 18.678], [4.075, 3.952, 23.486], [8.076, 0.454, 21.904], [9.481, 9.155, 20.148], [8.032, 2.206, 23.863], [8.077, 7.453, 21.904], [0.55, 2.354, 18.346], [8.748, 5.768, 15.678], [6.663, 2.204, 22.388], [5.78, 2.508, 16.302], [6.948, 0.472, 18.179], [4.527, 7.457, 18.233], [2.826, 0.454, 21.9], [5.548, 0.454, 22.096], [9.328, 0.453, 23.487], [0.297, 0.454, 22.092], [1.411, 5.706, 22.382], [3.088, 7.473, 19.771], [5.222, 2.203, 23.913], [6.664, 9.204, 22.386], [8.312, 0.404, 19.719], [5.55, 7.453, 22.095], [9.326, 3.953, 23.49], [8.031, 9.206, 23.861], [8.35, 7.425, 19.834], [2.823, 3.954, 21.902], [10.473, 5.704, 23.911], [5.604, 4.246, 13.386], [1.735, 4.072, 18.302], [7.641, 7.284, 16.102], [1.974, 10.365, 12.16], [5.112, 9.61, 14.133], [6.812, 0.156, 14.217], [8.065, 0.197, 16.24], [8.42, 0.902, 12.834], [4.19, 2.204, 19.934], [1.414, 4.269, 13.441], [4.516, 4.024, 18.243], [9.461, 10.442, 17.992], [7.736, 2.889, 13.966], [4.303, 2.587, 14.589], [4.179, 9.224, 19.993], [3.193, 4.522, 14.6], [6.2, 5.879, 16.314], [0.982, 2.05, 16.39], [9.861, 9.896, 11.879], [7.562, 3.857, 16.03], [4.302, 6.079, 13.553], [1.67, 7.459, 18.3], [2.519, 6.06, 12.28]]}, "structure_after_r2SCAN": {"cell_angstrom": [10.5, 10.5, 29.0], "elements": "O O O O O O O O O Si O O Si Si O Si Si Si O O O O O O O Si O O O O O Si O O O O O O O O O O Si Si Si O Si O O O Si O O O Si Si O O Si Si Si O Si O Si Si O O Si O Si Si O Hf O O O O O O O Hf Hf O O O Hf Hf O Hf O O O Hf Hf O Hf O O O Hf O O O O O O Hf O O O O Hf O O Hf O Hf Hf O O O O Hf O Hf O O O O O Hf O Hf Hf O Hf Hf O Hf O Hf O O O O U O U O Ho Ho O Ho O O O Ho O O O O O Ho Ho O O", "tags": "10010001001010111010110111011000110111100011001000000010111011111011000022212112122111212112221111111212121121222111112212211211122222122122212211111111111111111111111", "positions_angstrom": [[2.62, 1.785, 10.357], [7.977, 2.748, 6.714], [0.426, 9.484, 7.297], [1.168, 8.123, 11.091], [2.584, 2.646, 5.587], [4.185, 0.449, 6.048], [9.515, 9.741, 5.11], [1.708, 5.844, 9.777], [2.039, 4.202, 7.613], [7.746, 1.691, 7.91], [3.947, 0.472, 14.898], [6.371, 1.012, 7.453], [2.193, 0.674, 9.246], [0.568, 9.525, 5.67], [4.974, 3.396, 9.975], [5.259, 4.937, 9.485], [1.419, 6.532, 11.218], [9.56, 9.828, 8.084], [5.353, 0.728, 9.921], [1.297, 8.131, 5.173], [8.756, 5.853, 9.985], [3.16, 9.91, 9.344], [8.597, 4.931, 5.473], [8.87, 7.584, 11.971], [7.437, 2.223, 9.387], [2.766, 1.34, 11.93], [0.085, 3.268, 6.085], [7.943, 4.982, 12.269], [5.84, 7.615, 12.768], [8.351, 9.051, 7.329], [9.152, 0.88, 7.914], [5.559, 10.349, 6.706], [2.321, 2.561, 12.876], [0.08, 5.688, 11.844], [2.138, 6.81, 7.348], [0.784, 0.069, 9.773], [9.315, 9.093, 9.532], [10.084, 3.345, 13.948], [9.171, 4.377, 17.68], [9.245, 4.48, 8.057], [2.243, 1.184, 7.739], [7.773, 6.522, 7.424], [8.971, 6.034, 11.555], [5.892, 7.533, 11.113], [9.147, 3.828, 6.548], [1.614, 5.299, 5.29], [10.022, 2.153, 15.026], [8.038, 7.598, 5.087], [1.598, 0.23, 5.337], [6.657, 4.666, 8.684], [1.607, 3.85, 6.095], [4.051, 5.562, 8.607], [10.165, 6.702, 6.453], [6.602, 9.758, 5.566], [6.026, 2.167, 10.206], [1.216, 6.734, 6.013], [7.377, 9.987, 11.443], [5.432, 5.986, 10.733], [4.75, 9.773, 9.453], [2.69, 1.112, 6.17], [6.912, 3.798, 12.741], [7.195, 7.851, 10.25], [8.426, 8.863, 10.922], [4.812, 8.654, 10.627], [0.753, 9.709, 11.202], [8.066, 5.465, 8.604], [6.729, 2.53, 11.662], [4.282, 1.047, 12.43], [8.619, 6.443, 6.051], [5.19, 9.317, 7.938], [2.451, 5.576, 8.361], [8.099, 9.102, 5.717], [5.076, 4.103, 21.658], [3.606, 7.604, 23.046], [2.311, 2.357, 23.421], [3.724, 5.868, 19.599], [4.753, 9.353, 23.471], [6.438, 5.891, 19.782], [8.983, 2.286, 19.218], [7.606, 4.105, 21.468], [8.874, 2.35, 16.25], [6.193, 5.853, 21.949], [0.942, 2.356, 21.946], [1.199, 2.423, 19.723], [1.213, 5.885, 19.829], [9.173, 7.558, 17.766], [0.943, 9.355, 21.943], [-0.072, 5.911, 18.261], [10.004, 2.353, 23.472], [2.562, 0.631, 19.322], [6.572, 7.53, 17.789], [2.312, 9.358, 23.418], [2.31, 5.86, 23.42], [3.606, 0.603, 23.048], [7.91, 4.082, 19.365], [6.556, 4.2, 17.878], [2.608, 4.097, 19.334], [9.428, 0.78, 14.402], [3.994, 0.605, 17.78], [8.421, 8.904, 15.338], [5.113, 9.38, 18.078], [2.356, 7.605, 21.461], [1.222, 9.299, 19.833], [4.751, 5.853, 23.471], [1.026, 0.547, 18.0], [7.561, 5.856, 23.425], [6.481, 2.364, 19.751], [5.181, 2.355, 18.056], [-0.174, 4.106, 21.659], [6.439, 9.313, 19.712], [-0.173, 7.606, 21.658], [10.005, 9.355, 23.471], [8.857, 7.605, 23.051], [5.857, 9.144, 15.853], [3.641, 8.325, 14.084], [5.129, 5.853, 18.148], [9.014, 5.862, 19.722], [-0.088, 9.284, 18.247], [3.605, 4.103, 23.049], [7.606, 0.605, 21.466], [9.03, 9.299, 19.746], [7.563, 2.357, 23.426], [7.608, 7.604, 21.467], [0.083, 2.477, 17.848], [8.421, 5.982, 15.347], [6.194, 2.355, 21.951], [5.728, 2.516, 16.024], [6.49, 0.598, 17.829], [4.046, 7.603, 17.779], [2.356, 0.606, 21.462], [5.078, 0.605, 21.659], [8.859, 0.604, 23.05], [-0.172, 0.605, 21.655], [0.942, 5.857, 21.945], [2.608, 7.619, 19.329], [4.753, 2.354, 23.476], [6.194, 9.355, 21.948], [7.877, 0.542, 19.322], [5.08, 7.604, 21.658], [8.856, 4.104, 23.052], [7.562, 9.358, 23.424], [7.858, 7.584, 19.4], [2.354, 4.105, 21.464], [10.004, 5.855, 23.473], [5.455, 4.322, 13.183], [1.192, 4.231, 17.862], [7.248, 7.491, 15.654], [1.881, 10.471, 12.118], [4.867, 9.731, 13.775], [6.546, 0.296, 13.868], [7.604, 0.493, 15.898], [8.287, 0.97, 12.593], [3.708, 2.36, 19.544], [1.369, 4.341, 13.432], [4.039, 4.135, 17.787], [8.968, 10.565, 17.591], [7.51, 2.943, 13.944], [4.276, 2.667, 14.364], [3.713, 9.368, 19.554], [3.131, 4.526, 14.614], [5.782, 6.056, 15.697], [0.837, 2.212, 15.947], [9.783, 9.909, 11.814], [7.529, 4.023, 15.92], [4.259, 6.118, 13.741], [1.187, 7.601, 17.855], [2.505, 6.074, 12.327]]}, "notes_on_the_results": {"known_limit": "Where our DFT code holds a lanthanide's 4f shell in the core, it uses pslibrary's PAW files with an added f projector. That projector was set by agreement with VASP, so a repeat in VASP isn't wholly independent. "}, "run_times": ["melt and quench of 2 cells with the learned potential PET-MAD, 64 runs (167 atoms): 2,405 to 5,706 s each on 4 vCPUs (AMD EPYC, Intel Xeon).", "r²SCAN relaxation in our DFT code, 128 runs (167 atoms): 357 to 2,439 s each on 16 vCPUs (AMD EPYC, Intel Xeon).", "HSE06 single point in our DFT code, 4 runs (167 atoms): 671 to 1,507 s each on 16 vCPUs (AMD EPYC, Intel Xeon)."]}